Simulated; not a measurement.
{"material": "amorphous SiO₂/largely crystalline HfO₂ with an oxide layer of 75% Tm and 25% C", "family": "dipole layers between amorphous silica and largely crystalline hafnia", "design": {"dopant": "Tm", "codopant": "C", "share": 25}, "added_cations_1e14_per_cm2": {"C": 1.81, "Tm": 5.44}, "method": "Learned potentials made this structure. NEP89 quenched the two films, and PET-MAD relaxed them, and then, with every mass set to 25 u, melted the middle of the stack at 5000 K, held it at 3200 K for 4.5 ps, cooled it to 1400 K in 9 ps and then to 100 K, and relaxed it. r²SCAN in our DFT code at 500 eV (PAW, Γ point, dipole correction) then relaxed it for up to 12 steps, towards 0.12 eV/Å. Atoms tagged 0 stayed where the potentials put them, and those tagged 2 moved as one body. The undoped stacks' and crystalline oxides' values were calculated beforehand in our DFT code, with the same PAW files. A threshold shift is the vacuum step of a blank, which is the same stack with a layer of HfO₂, less this stack's. The learned potential is poor for open 4f shells, so it melted Lu in place of Tm, and only the DFT relaxation tells the two apart. There Tm is trivalent, with its 4f electrons held in the core, so their levels are left out of the gap. In trials with C alone, no chain of bonds joined the silica to the hafnia in 12 of 16 cells. The shift of such a cell is that of two separate faces with the oxide between them, and not of a bonded gate stack. About half of the carbon was free CO₂.", "check_against_measurements": "This method missed its check: for six elements, differences between mean shifts were 0.32 V off, where 0.25 was allowed and predicting no change gives 0.44. That supports a large change's direction, and not its size. The other quantities are unchecked. No measured shift was compared for C. No measured shift was compared for Tm.", "limits": "There is no silicon channel, gate metal or fixed charge, and the layer was put at the interface by hand. The potentials have no explicit long-range electrostatics. PET-MAD's energies favour large dipoles more than r²SCAN's do, so it probably exaggerates differences between layers. The slab's free faces can set its gap. The melt's height is fixed by an assumed volume for each oxide, which the added thickness mostly repeats.", "note": "This is one small glass. Its step scatters from glass to glass by 0.6 to 1.2 V, depending on the layer, so only the mean of many is a prediction. A state's shares are as our DFT code divides it among the atoms, and another division would give other shares.", "caution": "Some of these results are doubtful; see the notes after them.", "zero_of_the_shifts": "The blank only adds HfO₂ to HfO₂, which should shift nothing, yet its vacuum step lies 0.26 ± 0.05 V from that of the stack with no layer, for an unknown cause. So the zero of these shifts is unsure by about that much, and those from the blank were mostly more negative than the measured ones.", "threshold_shift_of_all_cells_V": {"mean": -0.318, "standard_error": 0.092, "cells": 124, "mean_from_the_stack_with_no_layer": -0.047}, "r2SCAN": {"vacuum_step_hafnia_less_silica_eV": -0.963, "slab_gap_eV": 3.988, "highest_filled_state_shares": {"O": 0.96, "Si": 0.0, "Hf": 0.04, "Tm": 0.0, "C": 0.0}, "lowest_empty_state_shares": {"O": 0.46, "Si": 0.0, "Hf": 0.53, "Tm": 0.0, "C": 0.0}, "threshold_shift_V": 0.013, "largest_force_left_eV_per_angstrom": 0.093, "dopants": {"C": {"effective_coordination_number": 2.93, "oxygen_bond_angstrom": 1.279, "share_of_its_oxygens_on_Si": 0.0, "share_of_its_oxygens_on_Hf": 0.33}, "Tm": {"effective_coordination_number": 5.8, "oxygen_bond_angstrom": 2.248, "share_of_its_oxygens_on_Si": 0.35, "share_of_its_oxygens_on_Hf": 0.58}}, "Si_O_Si_bridges": 44, "oxygens_on_one_Si": 8, "O_O_bonds": 0}, "structure_from_the_learned_potentials": {"cell_angstrom": [10.5, 10.5, 29.0], "elements": "O O O O Si O O Si O O O Si O O Si O O Si O O O O O O O O O O Si O Si O Si O O Si O Si O O O O Si O Si O O Si O O Si Si Si O O Si O O O O O Si Si O Si Si O Si Si Si O O O O O O O O O O Hf Hf Hf Hf Hf O Hf O O Hf Hf O O O O O O O O Hf O O O Hf Hf O Hf O O Hf Hf O Hf O O Hf O O O O O O Hf O O Hf Hf Hf O O Hf Hf Hf O Hf O O O O O O O O O O O Tm C Tm O O O C Tm O O O Tm O O Tm O O Tm O", "tags": "010000101011000010001100101101100111011101101010101010001111111000110110212121212221211122121222221122121221111222212111122112112111222211111221111111111111111111111", "positions_angstrom": [[1.927, 1.31, 7.416], [8.36, 8.884, 12.301], [3.949, 4.829, 5.645], [0.362, 1.265, 5.295], [1.901, 1.433, 5.783], [4.692, 8.739, 5.161], [6.685, 6.739, 11.889], [2.369, 4.428, 5.775], [1.208, 1.451, 12.225], [0.579, 6.617, 7.219], [0.88, 6.375, 11.639], [5.128, 3.693, 13.889], [9.398, 4.539, 6.996], [5.057, 4.369, 7.846], [8.849, 8.543, 5.84], [2.846, 0.21, 5.269], [0.799, 9.379, 11.744], [0.757, 1.27, 8.532], [10.086, 7.746, 5.119], [2.122, 8.178, 5.64], [9.331, 0.681, 11.658], [8.858, 5.39, 11.298], [7.41, 8.107, 5.208], [7.438, 3.297, 8.221], [5.186, 2.773, 9.776], [5.612, 6.641, 6.454], [4.834, 7.87, 9.288], [10.415, 10.23, 13.986], [5.364, 5.053, 6.415], [0.519, 3.949, 11.722], [4.412, 2.66, 11.169], [6.166, 9.104, 7.279], [8.04, 3.655, 6.744], [2.86, 3.301, 11.232], [0.117, 5.096, 9.335], [8.866, 8.267, 9.025], [9.86, 1.13, 7.728], [0.177, 0.19, 12.453], [4.219, 1.112, 11.517], [0.868, 2.428, 9.644], [2.357, 2.89, 5.221], [8.29, 9.637, 9.703], [7.486, 6.073, 10.717], [6.804, 4.389, 5.934], [1.308, 2.65, 11.168], [1.598, 4.3, 7.23], [2.476, 8.273, 10.112], [5.981, 8.136, 5.971], [6.71, 0.296, 11.466], [1.528, 5.65, 5.02], [5.216, 10.451, 10.981], [9.491, 1.085, 6.141], [6.098, 3.85, 8.972], [8.904, 10.156, 5.689], [3.611, 9.394, 7.467], [0.962, 7.053, 5.701], [5.201, 3.486, 12.278], [10.382, 8.086, 9.58], [7.957, 7.037, 9.503], [1.042, 10.407, 9.367], [6.554, 4.948, 10.024], [8.163, 10.082, 11.281], [3.941, 7.859, 10.673], [8.875, 8.168, 7.415], [4.966, 9.235, 8.358], [0.256, 5.11, 7.734], [4.62, 9.068, 11.545], [10.41, 5.322, 10.933], [3.306, 9.262, 5.867], [1.06, 9.009, 10.186], [5.178, 10.468, 9.356], [8.444, 2.309, 5.921], [2.53, 6.642, 23.918], [2.567, 0.052, 20.161], [2.526, 1.392, 23.921], [5.011, 9.953, 15.826], [6.028, 9.082, 23.976], [7.871, 3.937, 19.237], [4.275, 1.432, 21.966], [6.47, 4.52, 14.232], [9.528, 5.27, 22.446], [4.278, 2.685, 23.551], [0.779, 7.934, 23.548], [10.309, 0.18, 16.035], [7.777, 7.934, 23.548], [9.575, 0.19, 20.315], [0.842, 4.477, 19.457], [0.541, 0.053, 17.889], [7.777, 1.434, 21.966], [0.778, 2.684, 23.549], [3.784, 3.08, 18.578], [2.529, 9.082, 23.98], [8.429, 8.051, 19.587], [0.78, 4.156, 22.16], [0.774, 1.433, 21.964], [2.528, 3.833, 23.978], [9.527, 6.638, 23.918], [7.775, 6.684, 21.964], [4.687, 2.329, 14.597], [3.509, 1.301, 15.836], [6.026, 6.641, 23.918], [9.528, 3.83, 23.972], [4.003, 8.173, 19.098], [2.53, 0.02, 22.452], [0.817, 1.01, 19.572], [6.028, 1.392, 23.921], [6.028, 5.271, 22.447], [10.374, 2.815, 18.524], [9.694, 5.369, 20.249], [7.909, 6.152, 19.607], [4.406, 10.091, 19.271], [7.778, 9.407, 22.16], [6.028, 0.021, 22.451], [9.529, 9.078, 23.972], [6.029, 3.832, 23.975], [7.788, 9.85, 19.569], [4.276, 6.682, 21.961], [3.954, 1.038, 17.864], [3.24, 10.111, 14.545], [3.137, 3.248, 16.609], [6.043, 5.721, 20.322], [4.278, 4.155, 22.161], [4.278, 7.933, 23.548], [2.118, 2.769, 19.584], [9.101, 4.473, 16.415], [7.778, 2.685, 23.549], [7.082, 2.461, 20.219], [7.218, 5.282, 16.032], [4.278, 9.405, 22.162], [2.496, 5.407, 20.325], [8.333, 2.896, 17.486], [4.194, 6.368, 19.823], [9.53, 0.02, 22.449], [0.782, 9.407, 22.162], [2.528, 5.27, 22.448], [7.778, 4.157, 22.159], [6.065, 0.133, 20.406], [9.394, 1.859, 16.095], [7.412, 6.506, 17.678], [1.349, 5.015, 17.676], [5.269, 2.76, 19.787], [9.528, 1.388, 23.921], [0.777, 6.681, 21.964], [7.483, 7.059, 14.798], [8.714, 9.34, 15.967], [1.375, 5.03, 14.739], [2.418, 5.252, 12.482], [4.312, 9.472, 14.829], [0.662, 3.456, 16.317], [0.072, 6.838, 14.607], [3.988, 4.906, 14.06], [1.518, 1.445, 15.668], [1.154, 6.338, 14.983], [5.61, 6.612, 13.601], [7.748, 1.33, 18.728], [3.848, 6.581, 11.673], [4.711, 8.448, 14.226], [6.678, 8.32, 16.507], [5.342, 6.406, 15.999], [2.096, 6.992, 15.52], [3.467, 5.437, 16.281], [6.278, 9.445, 18.26], [4.179, 5.066, 18.297], [9.083, 8.261, 14.104], [6.598, 3.558, 16.826]]}, "structure_after_r2SCAN": {"cell_angstrom": [10.5, 10.5, 29.0], "elements": "O O O O Si O O Si O O O Si O O Si O O Si O O O O O O O O O O Si O Si O Si O O Si O Si O O O O Si O Si O O Si O O Si Si Si O O Si O O O O O Si Si O Si Si O Si Si Si O O O O O O O O O O Hf Hf Hf Hf Hf O Hf O O Hf Hf O O O O O O O O Hf O O O Hf Hf O Hf O O Hf Hf O Hf O O Hf O O O O O O Hf O O Hf Hf Hf O O Hf Hf Hf O Hf O O O O O O O O O O O Tm C Tm O O O C Tm O O O Tm O O Tm O O Tm O", "tags": "010000101011000010001100101101100111011101101010101010001111111000110110212121212221211122121222221122121221111222212111122112112111222211111221111111111111111111111", "positions_angstrom": [[1.927, 1.31, 7.416], [8.36, 9.028, 12.2], [3.949, 4.829, 5.645], [0.362, 1.265, 5.295], [1.901, 1.433, 5.783], [4.692, 8.739, 5.161], [6.626, 6.859, 11.841], [2.369, 4.428, 5.775], [1.222, 1.568, 12.143], [0.579, 6.617, 7.219], [0.846, 6.471, 11.598], [5.106, 4.065, 13.871], [9.398, 4.539, 6.996], [5.057, 4.369, 7.846], [8.849, 8.543, 5.84], [2.846, 0.21, 5.269], [0.757, 9.474, 11.787], [0.757, 1.27, 8.532], [10.086, 7.746, 5.119], [2.122, 8.178, 5.64], [9.336, 0.815, 11.52], [8.82, 5.473, 11.288], [7.41, 8.107, 5.208], [7.438, 3.297, 8.221], [5.227, 2.824, 9.815], [5.612, 6.641, 6.454], [4.819, 7.897, 9.307], [10.336, 10.548, 13.942], [5.364, 5.053, 6.415], [0.498, 4.036, 11.667], [4.405, 2.781, 11.185], [6.166, 9.104, 7.279], [8.04, 3.655, 6.744], [2.848, 3.409, 11.153], [0.087, 5.148, 9.326], [8.841, 8.335, 9.017], [9.86, 1.13, 7.728], [0.152, 0.354, 12.385], [4.229, 1.229, 11.536], [0.855, 2.494, 9.575], [2.357, 2.89, 5.221], [8.26, 9.738, 9.612], [7.449, 6.159, 10.707], [6.804, 4.389, 5.934], [1.304, 2.763, 11.085], [1.598, 4.3, 7.23], [2.454, 8.364, 10.13], [5.981, 8.136, 5.971], [6.702, 0.419, 11.4], [1.528, 5.65, 5.02], [5.197, 10.559, 10.966], [9.491, 1.085, 6.141], [6.116, 3.885, 8.974], [8.904, 10.156, 5.689], [3.611, 9.394, 7.467], [0.962, 7.053, 5.701], [5.107, 3.701, 12.279], [10.345, 8.159, 9.606], [7.92, 7.122, 9.497], [1.04, 10.454, 9.409], [6.552, 5.018, 9.993], [8.154, 10.217, 11.178], [3.919, 7.964, 10.676], [8.875, 8.168, 7.415], [4.966, 9.235, 8.358], [0.256, 5.11, 7.734], [4.616, 9.165, 11.555], [10.368, 5.413, 10.915], [3.306, 9.262, 5.867], [1.022, 9.064, 10.236], [5.125, 10.496, 9.343], [8.444, 2.309, 5.921], [2.34, 7.278, 23.832], [2.387, 0.639, 20.105], [2.336, 2.029, 23.835], [4.824, 10.537, 15.959], [5.837, 9.718, 23.891], [7.729, 4.499, 19.125], [4.085, 2.068, 21.881], [6.41, 4.966, 14.142], [9.338, 5.907, 22.361], [4.088, 3.322, 23.465], [0.589, 8.57, 23.463], [10.17, 0.634, 15.979], [7.586, 8.571, 23.462], [9.388, 0.786, 20.242], [0.668, 5.044, 19.366], [0.378, 0.564, 17.835], [7.587, 2.071, 21.88], [0.588, 3.32, 23.464], [3.593, 3.616, 18.534], [2.338, 9.719, 23.894], [8.283, 8.611, 19.492], [0.589, 4.792, 22.075], [0.584, 2.07, 21.879], [2.338, 4.47, 23.892], [9.336, 7.275, 23.833], [7.585, 7.32, 21.878], [4.702, 2.732, 14.657], [3.396, 1.775, 15.816], [5.836, 7.277, 23.833], [9.338, 4.466, 23.886], [3.783, 8.717, 19.015], [2.34, 0.657, 22.366], [0.626, 1.571, 19.499], [5.837, 2.028, 23.835], [5.837, 5.907, 22.362], [10.22, 3.334, 18.458], [9.523, 5.958, 20.156], [7.737, 6.725, 19.505], [4.217, 10.623, 19.231], [7.587, 10.044, 22.075], [5.838, 0.657, 22.365], [9.338, 9.715, 23.886], [5.838, 4.469, 23.89], [7.596, 10.395, 19.521], [4.085, 7.318, 21.876], [3.78, 1.578, 17.854], [3.375, 10.615, 14.318], [2.982, 3.71, 16.542], [5.866, 6.332, 20.228], [4.087, 4.792, 22.075], [4.087, 8.569, 23.463], [1.938, 3.344, 19.55], [8.981, 4.949, 16.349], [7.588, 3.322, 23.463], [6.916, 3.062, 20.131], [7.125, 5.781, 15.95], [4.088, 10.042, 22.076], [2.29, 6.0, 20.236], [8.176, 3.383, 17.403], [4.002, 6.922, 19.731], [9.339, 0.657, 22.363], [0.591, 10.043, 22.076], [2.338, 5.906, 22.362], [7.587, 4.793, 22.074], [5.858, 0.711, 20.324], [9.276, 2.322, 16.036], [7.256, 7.035, 17.577], [1.202, 5.504, 17.569], [5.109, 3.376, 19.714], [9.338, 2.025, 23.836], [0.587, 7.318, 21.878], [7.38, 7.49, 14.731], [8.577, 9.8, 15.906], [1.287, 5.339, 14.618], [2.389, 5.359, 12.452], [4.41, 10.074, 14.8], [0.521, 3.886, 16.259], [-0.099, 7.084, 14.576], [3.926, 5.223, 14.039], [1.408, 1.846, 15.595], [1.044, 6.652, 14.795], [5.488, 7.073, 13.519], [7.559, 1.876, 18.67], [3.823, 6.733, 11.713], [5.112, 9.14, 14.299], [6.497, 8.838, 16.393], [5.191, 6.885, 15.867], [2.03, 7.366, 15.16], [3.346, 5.878, 16.168], [6.12, 9.921, 18.228], [3.992, 5.6, 18.22], [9.023, 8.625, 14.1], [6.465, 4.056, 16.734]]}, "notes_on_the_results": {"known_limit": "Where our DFT code holds a lanthanide's 4f shell in the core, it uses pslibrary's PAW files with an added f projector. That projector was set by agreement with VASP, so a repeat in VASP isn't wholly independent. "}, "run_times": ["melt and quench of 2 cells with the learned potential PET-MAD, 64 runs (165 atoms): 2,733 to 6,020 s each on 4 vCPUs (AMD EPYC).", "r²SCAN relaxation in our DFT code, 126 runs (165 atoms): 150 to 1,183 s each on 16 vCPUs (AMD EPYC, Intel Xeon).", "HSE06 single point in our DFT code, 4 runs (165 atoms): 540 to 1,807 s each on 16 vCPUs (AMD EPYC, Intel Xeon)."]}